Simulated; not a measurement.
{"formula": "Cu2ZnIn2S5", "space_group": "Cm", "property": "relaxed structure and formation energy", "method": {"name": "r²SCAN", "program": "dft", "known_error": "On compounds other than oxides and halides in our tests, it missed measured formation enthalpies by 0.06 eV per atom and volumes by 1.6% on average. Its competing phases and elements may have used one too. Put on one zero, their energies agreed within 0.13 meV per atom in nine of ten, but about one magnetic run in fifty ended in another state."}, "notes": ["A learned potential took the relaxation's first steps, and DFT finished it. No distortion of lower symmetry was looked for, except any that an order of spins or orbitals brings, so the crystal may be unstable against one.", "The hull is built from a list of measured and predicted phases of these elements, in the same method. Most of those were relaxed by a learned potential and then loosely by DFT, which in a few left the potential's cell as it was.", "In our tests the cohesive energies of 22 transition metals missed by 0.4 eV per atom on average, and a compound carries its elements' errors in proportion.", "A label such as Cu1 counts that element's sites, in the structure's order.", "Our list of phases has no other structure of this formula, so none was compared.", "The relaxed crystal is itself among the listed phases, one from the Materials Project.", "r²SCAN puts Cu's and Ag's filled d levels too high, so such a compound's gap is typically 0.6 to 1.1 eV too narrow, and can close."], "caution": "Some of these results are doubtful; see the notes after them.", "values": {"formation_energy_eV_per_atom": -0.697, "energy_above_hull_meV_per_atom": 12, "cohesive_energy_eV_per_atom": 3.58, "band_gap_eV": 0.32, "gap_is_direct": true, "least_direct_gap_eV": 0.32, "density_g_per_cm3": 4.63, "volume_Å3_per_atom": 20.89, "magnetic_order": "none", "dimensions_of_bonding": 3, "is_polar": true, "nearest_neighbours_Å": {"Cu–S": 2.29, "Zn–S": 2.29, "In–S": 2.46}, "neighbours": {"Cu1 and Cu2": "4 S at 2.29 to 2.33 Å [CuS₄ tetrahedron, angles 106 to 116°]", "Zn": "4 S (1 at 2.29, 2 at 2.36 and 1 at 2.39 Å) [ZnS₄ tetrahedron]", "In1 and In2": "4 S at 2.46 to 2.51 Å [InS₄ tetrahedron, angles 103 to 114°]", "S1 and S4": "2 Cu at 2.29 to 2.32 Å and 2 In at 2.47 to 2.51 Å", "S2": "1 Cu at 2.33 Å, 1 Zn at 2.39 Å and 2 In at 2.50 Å", "S3": "1 Zn at 2.29 Å, 2 Cu at 2.30 Å and 1 In at 2.46 Å", "S5": "1 Cu at 2.33 Å, 2 Zn at 2.36 Å and 1 In at 2.47 Å"}, "shortest_distances_of_other_pairs_Å": {"Zn–In": 3.71, "Cu–Zn": 3.79, "Cu–In": 3.83, "Cu–Cu": 3.9, "Zn–Zn": 3.91, "In–In": 3.91}, "lowest_mixture_of_other_formulas": [{"formula": "CuInS2", "space_group": "I-42d", "share_of_atoms": 0.8, "formation_energy_eV_per_atom": -0.64, "structure_is_from": "the Materials Project"}, {"formula": "ZnS", "space_group": "F-43m", "share_of_atoms": 0.2, "formation_energy_eV_per_atom": -0.982, "structure_is_from": "the Materials Project"}], "energy_above_that_mixture_meV_per_atom": 12}, "structure": {"cell": {"a": 20.263, "b": 3.91, "c": 5.477, "beta": 105.68}, "sites": [["Cu", "2a", 0, 0, 0], ["Cu", "2a", 0.1998, 0, 0.2017], ["Zn", "2a", 0.4062, 0, 0.4154], ["In", "2a", 0.5965, 0, 0.6031], ["In", "2a", 0.8025, 0, 0.8183], ["S", "2a", 0.1005, 0, 0.3269], ["S", "2a", 0.3004, 0, 0.5311], ["S", "2a", 0.4963, 0, 0.7749], ["S", "2a", 0.7001, 0, 0.98], ["S", "2a", 0.9073, 0, 0.1755]], "relaxed_in": "r²SCAN", "before_relaxation": {"source": "a calculated one from the Materials Project", "space_group": "Cm", "cell": {"a": 20.454, "b": 3.941, "c": 5.537, "beta": 105.66}, "sites": [["Cu", "2a", 0, 0, 0], ["Cu", "2a", 0.1996, 0, 0.2047], ["Zn", "2a", 0.4051, 0, 0.4129], ["In", "2a", 0.5969, 0, 0.606], ["In", "2a", 0.8015, 0, 0.8171], ["S", "2a", 0.0999, 0, 0.3277], ["S", "2a", 0.2995, 0, 0.531], ["S", "2a", 0.4959, 0, 0.7739], ["S", "2a", 0.6998, 0, 0.9826], ["S", "2a", 0.907, 0, 0.1714]]}}, "notes_on_the_results": {"notes": ["With a gap as narrow as this crystal's, r²SCAN can put the wrong valley lowest, as it does in Ge.", "Through its 4 S, Cu1 shares corners with 3 Cu (Cu–S–Cu 115 to 116°), 4 Zn and 5 In. Through its 4 S, Cu2 shares corners with 3 Cu (Cu–S–Cu 115 to 116°), 1 Zn and 8 In. Through its 4 S, Zn shares corners with 5 Cu, 2 Zn (Zn–S–Zn 112°) and 5 In. Through its 4 S, In1 shares corners with 8 Cu, 1 Zn and 3 In (In–S–In 104 to 108°). Through its 4 S, In2 shares corners with 5 Cu, 4 Zn and 3 In (In–S–In 103 to 108°).", "The formation energy is relative to fcc Cu, hcp Zn, tetragonal In and orthorhombic S₈.", "No moments survive from a start with parallel spins.", "The band gap is direct, at Γ. The valence bands are as high at the zone-boundary point k = (1, 0, 0), to within 0.01 eV. Here k is in the reciprocal axes of the conventional cell."]}, "run_times": {"relaxation_and_ground_state": ["The learned potential PET-MAD, first guess at the structure, which DFT may not use (10 atoms): 10 s on 4 vCPUs (Intel Xeon).", "r²SCAN single point, 5 runs (10 atoms): from 8 s (64 k-points, light settings) to 22 s (200 k-points) on 4 vCPUs (AMD EPYC), summing to 75 s.", "r²SCAN relaxation (10 atoms, 100 k-points, 4 steps): 9 s on 16 vCPUs (AMD EPYC).", "r²SCAN single point with band energies (10 atoms, 120 k-points, bands at 172 k-points): 18 s on 16 vCPUs (AMD EPYC).", "r²SCAN single point with band energies (10 atoms, 120 k-points, bands at 10 k-points): 12 s on 4 vCPUs (AMD EPYC).", "Together these used 14 vCPU-minutes."]}}